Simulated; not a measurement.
{"formula": "Tb2HfS5", "space_group": "Pnma", "property": "refractive index and optical absorption", "method": {"name": "r²SCAN by independent particles, moved to HSE06's gap, without excitons, local fields, phonons or spin–orbit coupling", "program": "our DFT code"}, "notes": ["The 4f electrons of Tb are held in the core, so every transition from or to them is missing, and the real crystal can absorb light below these onsets.", "The onsets share the error of HSE06's gap. In our tests on six semiconductors with 4f electrons in the core, HSE06's gap was narrower than the measured one, mostly an edge of absorption, by 0.35 eV on average and by up to 0.6.", "The remaining notes are on the crystal's structure and ground state.", "Tb is calculated as trivalent, with its 4f electrons held in the core, so their moment and levels are left out. Its PAW file is pslibrary's, regenerated with an added f projector that was set by agreement with VASP.", "The gap in r²SCAN is typically 20 to 30% too narrow, by our tests.", "The ground state's values with spin–orbit coupling are our DFT code's without it, plus the changes that VASP finds in r²SCAN, since our DFT code can't add it with our PAW files that hold 4f electrons in the core."], "caution": "Some of these results are doubtful; see the notes after them.", "values": {"refractive_index_at_long_wavelengths": 2.77, "electronic_permittivity": 7.67, "refractive_index_at_589_nm": 2.99, "refractive_index_at_589_nm_by_polarisation": {"along a": 2.97, "along b": 3.04, "along c": 2.97}, "birefringence_at_long_wavelengths": 0.054, "birefringence_at_589_nm": 0.071, "abbe_number": null, "onset_of_direct_absorption_at_1_per_μm_eV": 2.51, "onset_above_band_gap_eV": 0.55, "onset_of_direct_absorption_at_10_per_μm_eV": 3.25, "direct_absorption_at_589_nm_per_μm": 0.17, "efficiency_of_an_ideal_solar_cell_0.5_μm_thick_by_direct_absorption_percent": 11.4}, "structure": {"cell": {"a": 11.539, "b": 7.754, "c": 7.263}, "sites": [["Tb", "8d", 0.1783, 0.0024, 0.0235], ["Hf", "4c", 0.4944, 0.25, 0.0748], ["S", "4c", 0.207, 0.25, 0.312], ["S", "4c", 0.3186, 0.25, 0.8339], ["S", "4c", 0.4963, 0.25, 0.4466], ["S", "8d", 0.0925, 0.0357, 0.6609]], "relaxed_in": "r²SCAN", "starting_structure": "a calculated one from the Materials Project"}, "ground_state": {"method": "r²SCAN", "program": "our DFT code", "energy_above_hull_meV_per_atom": 0, "magnetic_order_without_4f_moments": "none"}, "notes_on_the_results": {"notes": ["Every transition is moved up by 0.48 eV, which makes the least direct gap 1.96 eV, as in HSE06. That is also its band gap.", "The transition across r²SCAN's least direct gap, at Γ, is weak: its Kane energy 2|p|²/m is 0.12 eV, as a mean over polarisations (0.00 along a, 0.00 along b and 0.35 along c). The first transition at that point whose mean Kane energy is 1 eV or more lies 1.40 eV higher.", "Direct absorption that is under 1 per μm, but can still matter in a thick piece, begins at the least direct gap of 1.96 eV.", "Some polarisation reaches 1 per μm at 2.37 eV, and at 2.62 eV all of them do, a spread of 0.25 eV. By axis, it is first reached at 2.62 eV along a, 2.37 eV along b and 2.51 eV along c. In between, the strongest absorption falls back to 1.3 per μm, at 2.61 eV.", "Up to 9 eV, the mean ε₂, smoothed, has a peak of 12 at 5.6 eV.", "Light of 589 nm lies above the direct gap, so the index there is the real part of a complex one, which we haven't tested and which can change fast with the wavelength. The mean index rises by 0.1954 from 656 to 486 nm, for an Abbe number of 10.2, which doesn't count, since the crystal absorbs at or near those wavelengths.", "Sunlight (AM1.5G) offers 15.5 mA/cm² above the band gap of 1.96 eV, of which a film 500 nm thick on a mirror, with no reflection at its front, absorbs 7.5. With only the radiative loss of a perfect absorber with that gap, a film's efficiency would be 11.4%."], "on_the_method": {"known_error": "We have no test with 4f electrons held in the core, and in our tests on 54 other crystals with direct gaps over 1.2 eV, it missed the refractive index measured below the gap by 3% on average."}}, "run_times": {"this_property": ["Our DFT code, HSE06 single point with band energies (32 atoms, 24 k-points, bands at 1 k-point): 6.4 min on 32 vCPUs (AMD EPYC).", "Our DFT code, r²SCAN single point with independent-particle optics (32 atoms, 24 k-points, 184 empty bands): 10 min on 16 vCPUs (AMD EPYC).", "Our DFT code, r²SCAN single point with independent-particle optics (32 atoms, 24 k-points, 1 k-point for the optics, 105 empty bands): 70 s on 4 vCPUs (AMD EPYC).", "Together these used 6.3 vCPU-hours."]}}